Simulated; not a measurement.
{"formula": "CrPdPt4", "space_group": "Pmmm", "property": "orbital make-up of the electronic states", "method": {"name": "r²SCAN, with Löwdin's projections of the states", "program": "our DFT code", "known_error": "In our tests on 61 crystals, our DFT code and VASP agreed within 0.05 eV on a centre and 1 point on a share nine times in ten, but another choice of orbitals often changes a share by 10 to 60% of itself, and typically moves a centre by 0.1 eV, or by 0.3 for an early metal's d and 0.7 for a metal's p."}, "notes": ["Our DFT code projects the states on free atoms' orbitals, made orthogonal by Löwdin's method, and our own script averages over energy, so counts and shares are approximate.", "A shell's centre is the mean energy of the middle 80% of its filled states, over all its element's atoms, and its marks are the means around their 10% and 90% points. Its count includes its share of the bonds, so a formally empty shell has one too.", "Energies are from the Fermi level, and states are counted down to −12 eV, or −17 for Cr 3d. A shell may have gaps between its marks, so its centre is a mean and needn't be a level. Weight in a distant band can pull a mark far out, and the centre too.", "Densities of states are of both spins, and are converged to about 5%, except beside narrow peaks and in dips. Those at the Fermi level are averaged over about 0.1 eV, so beside a steep edge they take in its tail.", "The rest of the states lies in shells that aren't named, such as most elements' outer s, or in no orbital, as between the atoms. Most metals' empty p shells aren't projected on, so their neighbours' counts and shares take in part of that weight.", "These states are calculated without spin–orbit coupling, which would split Pt 5d.", "The remaining notes are on the crystal's structure and ground state.", "r²SCAN puts the magnetic metals Cr, Fe and Co too low in energy beside many of their compounds, so one that has been made can seem unstable, most of all where that element is among its competing phases.", "r²SCAN can give a metal moments that are too large, or that the real one lacks, and can choose the wrong order."], "values": {"filled_shells": {"Cr 3d": {"electrons_per_atom": 4.9, "centre_eV": -2.13, "lower_mark_eV": -5.1, "upper_mark_eV": -0.5}, "Pd 4d": {"electrons_per_atom": 9.2, "centre_eV": -2.87, "lower_mark_eV": -5.5, "upper_mark_eV": -0.6}, "Pt 5d": {"electrons_per_atom": 8.9, "centre_eV": -3.42, "lower_mark_eV": -5.8, "upper_mark_eV": -0.7}}, "states_at_the_fermi_level_per_eV_per_atom": 1.28, "mean_states_per_eV_per_atom_in_ranges_from_the_fermi_level": {"−1.5 to 0 eV": 1.29, "−0.3 to 0 eV": 1.38, "0 to 0.3 eV": 1.06, "0 to 1.5 eV": 0.54}, "shares_at_the_fermi_level_percent": {"Pt 5d": 61, "Pd 4d": 19, "Cr 3d": 14, "the rest": 6}, "states_at_the_fermi_level_per_eV_per_atom_of_its_element": {"Cr 3d": 1.05, "Pd 4d": 1.44, "Pt 5d": 1.18}}, "structure": {"cell": {"a": 2.753, "b": 3.91, "c": 8.311}, "sites": [["Cr", "1a", 0, 0, 0], ["Pd", "1h", 0.5, 0.5, 0.5], ["Pt", "2q", 0, 0, 0.3298], ["Pt", "2t", 0.5, 0.5, 0.1607]], "relaxed_in": "r²SCAN", "starting_structure": "a calculated one from the Alexandria database"}, "ground_state": {"method": "r²SCAN", "program": "our DFT code", "energy_above_hull_meV_per_atom": 46, "magnetic_order": "antiferromagnetic"}, "notes_on_the_results": {"notes": ["Within 1.5 eV of the Fermi level the density of states, per eV and atom and averaged over about 0.1 eV, is highest (1.44) at the lower end of that range. Within 1.5 eV of the Fermi level it is lowest (0.30) at +0.85 eV."]}, "run_times": {"this_property": ["Our DFT code, r²SCAN single point with density of states (12 atoms, 315 k-points, 1,632-point k-mesh for the density of states, spin-polarised): 86 s on 16 vCPUs (AMD EPYC)."]}}